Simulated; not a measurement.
{"material": "amorphous SiO₂/largely crystalline HfO₂ with an oxide layer of 75% Sc and 25% C", "family": "dipole layers between amorphous silica and largely crystalline hafnia", "design": {"dopant": "Sc", "codopant": "C", "share": 25}, "added_cations_1e14_per_cm2": {"C": 1.81, "Sc": 5.44}, "method": "Learned potentials made this structure. NEP89 quenched the two films, and PET-MAD relaxed them, and then, with every mass set to 25 u, melted the middle of the stack at 5000 K, held it at 3200 K for 4.5 ps, cooled it to 1400 K in 9 ps and then to 100 K, and relaxed it. r²SCAN at 500 eV (PAW, Γ point, dipole correction) then relaxed it for up to 12 steps, towards 0.12 eV/Å. Atoms tagged 0 stayed where the potentials put them, and those tagged 2 moved as one body. The undoped stacks' and crystalline oxides' values were calculated beforehand in the DFT code, with the same PAW files. A threshold shift is the vacuum step of a blank, which is the same stack with a layer of HfO₂, less this stack's. In trials with C alone, no chain of bonds joined the silica to the hafnia in 12 of 16 cells. The shift of such a cell is that of two separate faces with the oxide between them, and not of a bonded gate stack. About half of the carbon was free CO₂.", "check_against_measurements": "This method missed its check: for six elements, differences between mean shifts were 0.32 V off, where 0.25 was allowed and predicting no change gives 0.44. That supports a large change's direction, and not its size. The other quantities are unchecked. No measured shift was compared for C. Measured with Sc alone, in other stacks: −0.05 V for a whole film of its oxide, with fixed charge taken out (Adachi et al., ECS Transactions 11(4), 157, 2007).", "limits": "There is no silicon channel, gate metal or fixed charge, and the layer was put at the interface by hand. The potentials have no explicit long-range electrostatics. PET-MAD's energies favour large dipoles more than r²SCAN's do, so it probably exaggerates differences between layers. The slab's free faces can set its gap. The melt's height is fixed by an assumed volume for each oxide, which the added thickness mostly repeats.", "note": "This is one small glass. Its step scatters from glass to glass by 0.6 to 1.2 V, depending on the layer, so only the mean of many is a prediction. A state's shares are as the DFT code divides it among the atoms, and another division would give other shares.", "zero_of_the_shifts": "The blank only adds HfO₂ to HfO₂, which should shift nothing, yet its vacuum step lies 0.26 ± 0.05 V from that of the stack with no layer, for an unknown cause. So the zero of these shifts is unsure by about that much, and those from the blank were mostly more negative than the measured ones. This layer's mean shift is negative from the blank and positive from the stack with no layer, so the calculation doesn't show which way it moves a threshold.", "threshold_shift_of_all_cells_V": {"mean": -0.112, "standard_error": 0.085, "cells": 128, "mean_from_the_stack_with_no_layer": 0.152}, "r2SCAN": {"vacuum_step_hafnia_less_silica_eV": -0.641, "slab_gap_eV": 4.322, "highest_filled_state_shares": {"O": 0.95, "Si": 0.0, "Hf": 0.03, "C": 0.0, "Sc": 0.02}, "lowest_empty_state_shares": {"O": 0.4, "Si": 0.0, "Hf": 0.58, "C": 0.0, "Sc": 0.02}, "threshold_shift_V": -1.062, "largest_force_left_eV_per_angstrom": 0.111, "dopants": {"C": {"effective_coordination_number": 2.82, "oxygen_bond_angstrom": 1.277, "share_of_its_oxygens_on_Si": 0.17, "share_of_its_oxygens_on_Hf": 0.5}, "Sc": {"effective_coordination_number": 4.87, "oxygen_bond_angstrom": 2.077, "share_of_its_oxygens_on_Si": 0.42, "share_of_its_oxygens_on_Hf": 0.54}}, "Si_O_Si_bridges": 43, "oxygens_on_one_Si": 11, "O_O_bonds": 0}, "structure_from_the_learned_potentials": {"cell_angstrom": [10.5, 10.5, 29.0], "elements": "O O O O O Si Si Si Si O Si Si O O O O O O O O Si Si O O Si Si O O O O Si O O Si Si O O Si O O Si Si Si Si O Si O O O O O O Si Si O O O Si O O O O O Si O O O O O Si O O Hf O Hf Hf Hf Hf O O O O O O O O O O O Hf O O O O O O O O O O O O O O Hf Hf Hf O O O O O Hf Hf Hf O O O O O Hf Hf Hf Hf Hf Hf O Hf O Hf Hf O O O O O Hf Hf O O Hf O O O O O C O O Sc O O O O O C Sc O Sc O Sc Sc O Sc O", "tags": "011010011110010011100101011000111100001111111011100001110000000000111001221111211121211221222121121212211212212121211212122122221122111121222112111111111111111111111", "positions_angstrom": [[1.5, 6.109, 8.638], [9.245, 2.146, 12.054], [9.995, 10.301, 12.33], [9.453, 1.032, 5.311], [5.451, 8.341, 11.869], [4.208, 8.184, 6.316], [9.647, 2.476, 6.106], [9.278, 6.473, 11.873], [1.007, 0.162, 12.809], [3.482, 9.237, 10.005], [7.01, 4.072, 9.466], [3.072, 6.487, 8.504], [7.533, 4.379, 8.007], [9.412, 4.852, 12.025], [8.498, 3.562, 5.692], [2.8, 2.696, 7.63], [1.736, 0.716, 9.824], [0.478, 3.228, 10.512], [8.462, 8.693, 14.566], [9.347, 2.106, 7.669], [7.524, 4.675, 6.421], [9.49, 3.489, 11.194], [7.769, 8.031, 7.75], [3.002, 2.654, 10.075], [6.704, 9.218, 7.779], [0.298, 7.174, 9.02], [6.353, 5.407, 10.106], [3.265, 4.152, 5.546], [8.193, 6.123, 6.036], [9.105, 8.671, 5.51], [1.65, 2.163, 10.781], [4.856, 2.193, 13.438], [9.223, 0.568, 9.843], [5.928, 1.122, 12.429], [9.963, 10.041, 5.822], [0.976, 9.902, 5.303], [5.645, 8.907, 6.594], [2.952, 1.328, 8.494], [4.991, 0.499, 11.255], [1.556, 1.618, 12.285], [9.341, 7.268, 14.759], [1.958, 9.551, 10.321], [8.938, 0.678, 11.453], [5.687, 3.559, 12.916], [9.934, 6.762, 10.349], [2.338, 2.895, 6.073], [7.478, 0.07, 11.769], [3.734, 6.295, 9.997], [5.882, 7.972, 14.486], [3.351, 7.867, 7.669], [0.69, 3.065, 5.941], [9.98, 10.101, 7.444], [4.397, 5.188, 6.184], [4.823, 10.15, 9.9], [5.966, 9.217, 9.24], [7.804, 7.158, 11.963], [5.934, 4.643, 5.981], [2.359, 10.478, 5.918], [3.961, 5.355, 7.752], [3.424, 9.337, 5.496], [2.252, 0.192, 7.55], [2.692, 1.472, 5.323], [4.458, 0.77, 8.758], [8.807, 7.499, 6.643], [10.143, 7.243, 7.506], [4.354, 6.725, 5.569], [0.98, 8.597, 9.489], [8.379, 3.506, 10.074], [5.763, 3.067, 9.346], [9.003, 0.622, 8.226], [7.481, 0.161, 7.796], [1.819, 9.557, 11.931], [3.876, 4.907, 23.268], [5.026, 3.156, 23.693], [8.086, 8.402, 19.546], [5.563, 3.096, 18.113], [0.107, 10.167, 18.433], [0.182, 6.924, 17.838], [10.276, 3.166, 23.697], [1.395, 10.133, 20.057], [9.244, 10.156, 19.906], [1.834, 3.173, 20.04], [2.584, 3.164, 23.644], [6.674, 1.365, 18.241], [5.346, 4.907, 21.879], [5.853, 2.908, 16.165], [6.105, 0.138, 13.737], [5.345, 8.409, 21.877], [10.272, 10.165, 23.692], [10.418, 2.967, 17.488], [7.831, 10.163, 23.643], [7.873, 8.413, 21.685], [5.347, 1.41, 21.874], [6.682, 3.222, 20.014], [2.581, 10.161, 23.64], [0.977, 4.914, 17.957], [4.235, 8.301, 18.071], [2.625, 1.416, 21.685], [9.245, 3.3, 19.244], [2.623, 8.414, 21.68], [5.47, 6.652, 16.169], [5.023, 10.16, 23.69], [5.021, 6.658, 23.692], [9.334, 8.621, 17.861], [6.98, 8.833, 12.916], [1.211, 10.166, 22.167], [2.666, 1.306, 19.55], [7.874, 4.912, 21.688], [10.272, 6.662, 23.693], [1.324, 1.312, 18.082], [7.829, 6.666, 23.643], [6.73, 8.209, 18.092], [6.465, 3.16, 22.167], [8.118, 1.404, 19.514], [1.215, 3.166, 22.169], [4.165, 4.669, 18.37], [8.127, 6.38, 15.393], [7.876, 1.415, 21.686], [9.161, 6.494, 19.194], [7.833, 3.163, 23.644], [5.273, 6.59, 18.416], [3.874, 8.409, 23.266], [9.124, 8.412, 23.271], [8.001, 4.881, 19.572], [6.461, 6.659, 22.168], [9.127, 4.912, 23.272], [2.58, 6.664, 23.636], [3.879, 1.409, 23.268], [1.343, 6.716, 19.927], [2.465, 5.022, 19.488], [6.462, 10.161, 22.167], [0.096, 8.414, 21.881], [3.853, 6.618, 19.861], [6.665, 6.6, 20.036], [6.751, 10.048, 20.025], [4.37, 6.355, 14.191], [9.128, 1.415, 23.272], [2.84, 8.409, 19.54], [0.097, 1.418, 21.881], [2.625, 4.909, 21.683], [1.21, 6.663, 22.164], [5.824, 10.119, 16.372], [9.355, 1.187, 17.835], [0.095, 4.914, 21.879], [4.731, 4.481, 11.956], [0.962, 2.08, 15.619], [5.149, 6.93, 14.92], [1.418, 8.518, 18.021], [6.644, 2.539, 12.0], [5.102, 1.19, 15.343], [1.243, 0.204, 14.411], [9.084, 3.724, 16.351], [3.888, 10.153, 19.783], [4.125, 1.74, 18.28], [9.993, 6.985, 13.256], [1.774, 1.236, 15.197], [7.005, 8.49, 16.127], [6.809, 4.931, 17.907], [5.411, 10.138, 18.414], [0.022, 7.161, 15.861], [5.328, 6.492, 11.423], [4.346, 4.186, 9.947], [3.002, 1.161, 15.416], [7.369, 4.543, 15.763], [6.562, 4.393, 13.933]]}, "structure_after_r2SCAN": {"cell_angstrom": [10.5, 10.5, 29.0], "elements": "O O O O O Si Si Si Si O Si Si O O O O O O O O Si Si O O Si Si O O O O Si O O Si Si O O Si O O Si Si Si Si O Si O O O O O O Si Si O O O Si O O O O O Si O O O O O Si O O Hf O Hf Hf Hf Hf O O O O O O O O O O O Hf O O O O O O O O O O O O O O Hf Hf Hf O O O O O Hf Hf Hf O O O O O Hf Hf Hf Hf Hf Hf O Hf O Hf Hf O O O O O Hf Hf O O Hf O O O O O C O O Sc O O O O O C Sc O Sc O Sc Sc O Sc O", "tags": "011010011110010011100101011000111100001111111011100001110000000000111001221111211121211221222121121212211212212121211212122122221122111121222112111111111111111111111", "positions_angstrom": [[1.5, 6.109, 8.638], [9.126, 1.991, 12.048], [9.938, 10.133, 12.251], [9.453, 1.032, 5.311], [5.398, 8.148, 11.825], [4.208, 8.184, 6.316], [9.647, 2.476, 6.106], [9.225, 6.289, 11.739], [0.93, 0.003, 12.773], [3.396, 9.156, 9.917], [6.913, 3.952, 9.408], [3.072, 6.487, 8.504], [7.533, 4.379, 8.007], [9.246, 4.673, 11.895], [8.498, 3.562, 5.692], [2.8, 2.696, 7.63], [1.577, 0.55, 9.847], [0.355, 3.044, 10.465], [8.54, 8.464, 14.376], [9.347, 2.106, 7.669], [7.524, 4.675, 6.421], [9.349, 3.292, 11.115], [7.769, 8.031, 7.75], [2.875, 2.457, 9.983], [6.704, 9.218, 7.779], [0.264, 7.105, 9.005], [6.252, 5.191, 10.213], [3.265, 4.152, 5.546], [8.193, 6.123, 6.036], [9.105, 8.671, 5.51], [1.526, 1.983, 10.749], [4.782, 1.94, 13.318], [9.215, 0.498, 9.823], [5.892, 0.91, 12.326], [9.963, 10.041, 5.822], [0.976, 9.902, 5.303], [5.645, 8.907, 6.594], [2.952, 1.328, 8.494], [4.88, 0.282, 11.241], [1.467, 1.476, 12.271], [9.346, 6.995, 14.548], [1.892, 9.454, 10.332], [8.871, 0.527, 11.415], [5.515, 3.323, 12.738], [9.863, 6.568, 10.235], [2.338, 2.895, 6.073], [7.405, -0.099, 11.654], [3.687, 6.226, 9.998], [5.99, 7.71, 14.514], [3.351, 7.867, 7.669], [0.69, 3.065, 5.941], [9.98, 10.101, 7.444], [4.397, 5.188, 6.184], [4.741, 10.057, 9.829], [5.922, 9.161, 9.203], [7.797, 7.029, 11.871], [5.934, 4.643, 5.981], [2.359, 10.478, 5.918], [3.961, 5.355, 7.752], [3.424, 9.337, 5.496], [2.252, 0.192, 7.55], [2.692, 1.472, 5.323], [4.458, 0.77, 8.758], [8.807, 7.499, 6.643], [10.143, 7.243, 7.506], [4.354, 6.725, 5.569], [0.88, 8.509, 9.545], [8.232, 3.238, 9.994], [5.634, 3.031, 9.103], [9.003, 0.622, 8.226], [7.481, 0.161, 7.796], [1.808, 9.414, 11.95], [3.685, 4.555, 22.944], [4.835, 2.804, 23.369], [7.86, 8.066, 19.236], [5.404, 2.791, 17.853], [-0.088, 9.83, 18.092], [0.021, 6.535, 17.582], [10.084, 2.814, 23.373], [1.193, 9.803, 19.731], [9.047, 9.804, 19.565], [1.639, 2.818, 19.696], [2.392, 2.812, 23.32], [6.512, 1.054, 18.021], [5.155, 4.555, 21.555], [5.784, 2.635, 15.926], [6.121, -0.054, 13.644], [5.154, 8.057, 21.553], [10.081, 9.813, 23.368], [10.269, 2.67, 17.205], [7.639, 9.811, 23.318], [7.681, 8.061, 21.361], [5.156, 1.058, 21.55], [6.5, 2.936, 19.709], [2.39, 9.808, 23.316], [0.816, 4.588, 17.67], [4.036, 7.984, 17.729], [2.434, 1.064, 21.361], [9.078, 2.979, 18.986], [2.432, 8.062, 21.356], [5.18, 6.089, 15.81], [4.832, 9.807, 23.366], [4.829, 6.305, 23.368], [9.034, 8.356, 17.429], [6.942, 8.624, 12.82], [1.02, 9.814, 21.843], [2.477, 0.959, 19.22], [7.683, 4.56, 21.363], [10.08, 6.31, 23.369], [1.164, 0.922, 17.733], [7.638, 6.314, 23.319], [6.528, 7.838, 17.752], [6.273, 2.808, 21.843], [7.989, 1.108, 19.217], [1.023, 2.814, 21.845], [3.99, 4.314, 18.074], [8.124, 6.103, 15.149], [7.684, 1.063, 21.362], [8.971, 6.204, 18.887], [7.642, 2.811, 23.32], [5.088, 6.27, 18.047], [3.682, 8.056, 22.941], [8.933, 8.06, 22.946], [7.824, 4.567, 19.272], [6.269, 6.307, 21.844], [8.936, 4.56, 22.947], [2.388, 6.312, 23.312], [3.688, 1.057, 22.944], [1.164, 6.358, 19.608], [2.309, 4.672, 19.184], [6.271, 9.809, 21.843], [-0.096, 8.062, 21.556], [3.673, 6.29, 19.512], [6.476, 6.269, 19.714], [6.536, 9.653, 19.713], [4.533, 6.251, 13.674], [8.936, 1.063, 22.948], [2.648, 8.068, 19.219], [-0.094, 1.066, 21.557], [2.434, 4.557, 21.359], [1.018, 6.311, 21.84], [5.821, 9.903, 16.176], [9.187, 0.889, 17.519], [-0.096, 4.561, 21.554], [4.459, 4.167, 11.827], [0.93, 2.036, 15.427], [5.183, 6.66, 14.654], [1.18, 8.167, 17.754], [6.505, 2.345, 11.817], [5.025, 0.938, 15.169], [1.072, 0.056, 14.384], [8.925, 3.47, 16.137], [3.686, 9.807, 19.485], [3.98, 1.4, 17.982], [10.042, 6.752, 13.067], [1.685, 1.11, 15.061], [7.253, 8.522, 16.03], [6.641, 4.634, 17.613], [5.212, 9.822, 18.149], [0.029, 6.844, 15.629], [5.139, 6.272, 11.567], [4.228, 4.09, 9.822], [2.909, 0.994, 15.235], [7.22, 4.33, 15.521], [6.405, 4.222, 13.683]]}, "run_times": ["melt and quench of 2 cells with the learned potential PET-MAD, 64 runs (165 atoms): 2,082 to 5,912 s each on 4 vCPUs (AMD EPYC, Intel Xeon).", "r²SCAN relaxation, 128 runs (165 atoms): 123 to 1,053 s each on 16 vCPUs (AMD EPYC, Intel Xeon).", "HSE06 single point, 4 runs (165 atoms): 531 to 640 s each on 16 vCPUs (AMD EPYC, Intel Xeon)."]}